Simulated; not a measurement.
{"formula": "LaRuH5", "space_group": "P2_1/m", "property": "relaxed structure and formation energy", "method": {"name": "r²SCAN", "program": "dft", "known_error": "On compounds other than oxides and halides in our tests, it missed measured formation enthalpies by 0.06 eV per atom and volumes by 1.6% on average. Its competing phases and elements may have used any of our builds. Put on one zero, their energies agreed within 0.13 meV per atom in nine of ten, but about one magnetic run in fifty ended in another state."}, "notes": ["A learned potential took the relaxation's first steps, and DFT finished it. No distortion of lower symmetry was looked for, except any that an order of spins or orbitals brings, so the crystal may be unstable against one.", "The hull is built from a list of measured and predicted phases of these elements, in the same method. Most of those were relaxed by a learned potential and then loosely by DFT, which in a few left the potential's cell as it was.", "In our tests the cohesive energies of 22 transition metals missed by 0.4 eV per atom on average, and a compound carries its elements' errors in proportion.", "The states at the Fermi level are averaged over about 0.1 eV.", "The formation energy leaves out zero-point energy, which matters with so much hydrogen.", "A label such as H1 counts that element's sites, in the structure's order.", "The formation energy is relative to double hcp La, hcp Ru and H₂ molecules."], "values": {"formation_energy_eV_per_atom": -0.505, "energy_above_hull_meV_per_atom": 0, "cohesive_energy_eV_per_atom": 3.63, "band_gap_eV": 0.0, "states_at_fermi_level_per_eV_per_atom": 0.17, "unenhanced_sommerfeld_coefficient_mJ_per_K2_per_mol_of_atoms": 0.41, "density_g_per_cm3": 6.14, "volume_Å3_per_atom": 9.47, "magnetic_order": "none", "dimensions_of_bonding": 3, "is_polar": false, "nearest_neighbours_Å": {"Ru–H": 1.67, "La–H": 2.46}, "neighbours": {"La": "13 H at 2.46 to 2.85 Å and 6 Ru at 3.25 to 3.56 Å", "Ru": "7 H (3 at 1.67, 2 at 1.82 and 2 at 1.87 Å), 2 Ru at 3.13 Å and 6 La at 3.25 to 3.56 Å", "H1": "1 Ru at 1.67 Å and 3 La (2 at 2.46 and 1 at 2.85 Å)", "H2": "2 Ru at 1.82 and 1.87 Å (116° apart) and 2 La at 2.46 and 2.49 Å", "H3": "1 Ru at 1.67 Å and 3 La (1 at 2.48, 1 at 2.53 and 1 at 2.82 Å)"}, "lowest_mixture_of_other_formulas": [{"formula": "LaRuH4", "space_group": "Ama2", "share_of_atoms": 0.857, "formation_energy_eV_per_atom": -0.551, "structure_is_from": "our own calculations"}, {"formula": "H2", "share_of_atoms": 0.143}], "energy_above_that_mixture_meV_per_atom": -33}, "structure": {"cell": {"a": 4.719, "b": 4.709, "c": 6.381, "beta": 110.76}, "sites": [["La", "2e", 0.1303, 0.25, 0.282], ["Ru", "2e", 0.3765, 0.25, 0.8303], ["H", "2e", 0.0046, 0.25, 0.6877], ["H", "4f", 0.2972, 0.5162, 0.009], ["H", "4f", 0.3692, -0.0008, 0.643]], "relaxed_in": "r²SCAN", "before_relaxation": {"source": "a guess, made by putting other elements into another crystal's structure, and relaxing or resizing it with learned potentials", "space_group": "P2_1/m", "cell": {"a": 4.669, "b": 4.656, "c": 6.379, "beta": 110.13}, "sites": [["La", "2e", 0.1376, 0.25, 0.2856], ["Ru", "2e", 0.3731, 0.25, 0.8364], ["H", "2e", 0.0043, 0.25, 0.6936], ["H", "4f", 0.2866, 0.5135, 0.0079], ["H", "4f", 0.3703, 0.0017, 0.6454]]}}, "notes_on_the_results": {"notes": ["Through its 13 H, La shares faces with 2 La and 3 Ru, edges with 6 La and 4 Ru, and corners with 2 La. Through its 7 H, Ru shares faces with 3 La, and edges with 4 La and 2 Ru.", "Another structure of this formula, one from Alexandria in space group Immm, lies 44 meV per atom above the crystal.", "The relaxed crystal is itself among the listed phases, one built by analogy with a form of LaMgH₅.", "No moments survive from a start with parallel spins.", "It has no gap, as the valence and conduction bands overlap, by at least 0.43 eV."]}, "run_times": {"relaxation_and_ground_state": ["The learned potential PET-MAD, first guess at the structure, which DFT may not use (14 atoms): 16 s on 4 vCPUs (AMD EPYC).", "r²SCAN single point, 2 runs (14 atoms): 9 s (240 k-points, light settings) and 12 s (72 k-points, spin-polarised) on 4 vCPUs (Intel Xeon).", "r²SCAN single point, 2 runs (14 atoms): 7 s (240 k-points, spin-polarised, light settings) and 20 s (672 k-points) on 16 vCPUs (Intel Xeon).", "r²SCAN relaxation (14 atoms, 280 k-points, 8 steps): 16 s on 16 vCPUs (Intel Xeon).", "r²SCAN single point with band energies, 4 runs (14 atoms, 350 k-points): from 7 s (bands at 22 k-points) to 24 s (bands at 1,625 k-points) on 16 vCPUs (Intel Xeon), summing to 61 s.", "Together these used 30 vCPU-minutes."]}}